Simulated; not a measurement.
{"formula": "La6CP2S3", "space_group": "C2/m", "property": "electric field gradients and quadrupole couplings", "method": {"name": "r²SCAN+rVV10", "program": "dft", "known_error": "In our tests on 74 crystals, 83 quadrupole couplings of various elements lay typically 10% from the measured ones, and within 25% four times in five, though small ones can be far off."}, "caution": "Some of these results are doubtful; see the notes after them.", "values": {"sites": null}, "structure": {"cell": {"a": 18.162, "b": 4.133, "c": 8.393, "beta": 103.67}, "sites": [["La", "4i", 0.155, 0, 0.0793], ["La", "4i", 0.1664, 0, 0.5811], ["La", "4i", 0.5, 0, 0.7773], ["C", "2a", 0, 0, 0], ["P", "4i", 0.3339, 0, 0.667], ["S", "2c", 0, 0, 0.5], ["S", "4i", 0.3313, 0, 0.1655]], "relaxed_in": "r²SCAN+rVV10", "starting_structure": "a calculated one from the Alexandria database"}, "ground_state": {"method": "r²SCAN+rVV10", "program": "dft", "energy_above_hull_meV_per_atom": 34, "magnetic_order": "none"}, "notes_on_the_results": {"notes": ["The gradients are for atoms at rest. Vzz is the tensor's principal value of largest size, in 10²¹ V/m², and η its asymmetry. C_Q is the size of eQVzz/h, for ¹³⁹La, which has spin 7/2 and Q = +206 mb (Stone, IAEA, INDC(NDS)-0833, 2021). A site's number counts its element's sites in the structure's order. None is given as a value, since a gradient at La didn't settle.", "The gradient at La1 didn't settle, since its Vzz of about −0.43 changes by 0.17 on a coarser mesh of k-points.", "The gradient at La2 didn't settle, since its Vzz of about −0.66 changes by 0.21 on a coarser mesh of k-points.", "At La3, Vzz = −1.16 along b and η = 0.70, so ¹³⁹La has C_Q = 5.80 MHz and its highest NQR line at 1.18 MHz.", "Vzz at other sites: C +0.25, P +0.55, S1 −1.34, S2 +0.51 (with η = 0.89, so of unsure sign).", "At another element's site that isn't called unsure, a coarser mesh of k-points may change the gradient by up to a quarter, or by 0.04 × 10²¹ V/m² where it is small."]}, "run_times": {"this_property": ["r²SCAN+rVV10 single point with electric field gradients, 2 runs (12 atoms): 12 s (288 k-points) and 20 s (648 k-points) on 16 vCPUs (AMD EPYC)."]}}